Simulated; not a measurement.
{"material": "amorphous InGaZnO₄", "defect": "Ni in place of In", "method": "These results are calculated by density functional theory, in the hybrid HSE06 unless a key names another functional. The film is modelled by 6 periodic cells, with no surface, which were chosen from 8 for a low energy and a wide gap. First the learned potential PET-MAD-S 1.6 quenched them from the melt at about 60 K/ps, with springs to keep hot anions from pairing. r²SCAN then aged each by keeping whichever of over 100 local disturbances lowered it, and r²SCAN+rVV10 relaxed it to zero stress. Plain r²SCAN then relaxed its atoms once more. Each site is a random In atom of a cell. The film only relaxes about the defect, and isn't melted or annealed with it, so an impurity that was there during growth may be bonded otherwise. Our plane-wave PAW DFT code relaxed each charge at fixed volume and spin, first in r²SCAN (500 eV) from distorted starts and from the neighbouring charges' structures, and then in HSE06 (450 eV) from the best of those, and at some sites also from the bond that two holes make in the cell with nothing added, at the k-point (¼, ¼, ¼), with Γ too for the band edges. Spin–orbit coupling and zero-point motion are left out. Charged cells have Kumagai and Oba's correction, and vertical levels that of Gake et al., both in our own code, with the film's dielectric constants from perturbation theory in r²SCAN, at Γ in one to three of its cells. A carrier that is trapped away from the defect gets a point charge of its own, even in a neutral cell. Where such a neutral has one pair and no spin, the defect's point charge is shifted by the dipole of the ions' moves. With a distant carrier the correction is rough, and can be off by more than the error stated below.", "known_error": "In our tests, mostly on vacancies, H and main-group guests in oxides and nitrides, a site's thermodynamic level in HSE06 moved by 0.05 eV in VASP at the same structures (root mean square), by 0.2 in a cell four times as large, and by 0.2 with 60% more starts, which moved a mean of six sites by 0.1. Most hardly moved, and a few by 1 eV or more. Those starts moved HSE06's vertical levels by 0.4 eV, and formation energies in both HSE06 and r²SCAN by 0.2, apart from two sites in Si₃N₄. Where we compared them, HSE06's gaps of such cells lay from about 1.5 eV under measured ones (SiO₂ and AlN) to about 1 over (Nb₂O₅), so whether a level near an edge is in a real film's gap isn't settled.", "check_against_measurements": "In HSE06, eleven vertical levels in amorphous oxides were 0.9 eV from measured absorption, photoemission and detrapping energies (root mean square), which misses our bar of 0.6, though an absorption also has the attraction that these leave out. The error in a change was 1.2 eV, against 2.1 for predicting none. HSE06's thermodynamic levels in two silicate glasses failed against redox potentials in melts: under 80% of pairs were in order, and changes were worse than predicting none. A melt compensates each charge and these cells don't, and the errors follow the defect's charge, by about 1 eV for each unit.", "definitions": "A level is the Fermi level at which two relaxed charges are equal in energy, whatever barrier lies between them. A vertical level keeps the atoms of its first charge, and has no attraction between electron and hole. Each method's edges are its own highest filled and lowest empty levels of the same cell with nothing added. They can be tail states, and they and the film's own traps can lie on the miscoordinated atoms that a fast quench leaves. U is the level at which a charge gains an electron less that at which it loses one. It is given only at sites where every carrier is on or beside the defect, and the spin on the Ni changes in both steps with no bond between anions made or broken, so its mean needn't be the difference of the mean levels. A carrier counts as spread if under about half of it lies in a sphere of 15 atoms' volume. So small a cell can't hold a shallow, hydrogen-like state. A state with no unpaired electron is spin-restricted. Each method has its own state of each charge, which is the lowest that it found before any correction, except that one with a spread carrier has to be 0.7 eV lower to count, and one with a carrier trapped elsewhere 0.5 eV. Charges that weren't tried can be lower, as the film itself can trap further carriers. A bond is any contact within 0.45 Å of the covalent radii's sum that no third atom bridges at over 80°. But two cations, or two anions, that have two N or O neighbours in common count as bonded only if they share a filled orbital near the gap. Formation energies have the Fermi level at the method's own valence edge, and exchange atoms with fcc Ni and tetragonal In. They leave out what the glass itself gained, where undoing the defect shows a gain. If the Ni held all the change, its formal valence would be the charge plus 3.", "charges_tried": ["+1", "0", "−1", "−2"], "sites": 6, "levels": [{"charges": "+1/0", "above_valence_edge_in_hse06_ev": null, "below_conduction_edge_in_hse06_ev": null, "above_valence_edge_by_site_in_hse06_ev": [0.64, null, 0.59, 0.69, null, 2.11], "above_valence_edge_where_all_carriers_are_on_or_beside_the_defect_in_hse06_ev": null, "above_valence_edge_in_r2scan_ev": null, "notes_on_hse06": ["At 2 of the 6 sites there is no value, as at charge +1 two holes may do better in the bond that they make in the cell with nothing added, which the search didn't settle.", "At 1 of the 6 sites the spin changes on the atoms beside the Ni, and hardly on the Ni itself.", "At 1 of the 6 sites a carrier lies mainly on the film's atoms beyond the defect's first neighbours at charge +1, in a trap that the film has anyway or that the defect made."]}, {"charges": "0/−1", "above_valence_edge_in_hse06_ev": {"mean": 1.36, "standard_deviation": 0.3, "sites": 6}, "below_conduction_edge_in_hse06_ev": {"mean": 1.33, "standard_deviation": 0.25, "sites": 6}, "above_valence_edge_by_site_in_hse06_ev": [1.6, 1.53, 1.4, 1.64, 0.89, 1.09], "above_valence_edge_in_r2scan_ev": {"mean": 0.95, "standard_deviation": 0.29, "sites": 6}}, {"charges": "−1/−2", "above_valence_edge_in_hse06_ev": null, "below_conduction_edge_in_hse06_ev": null, "above_valence_edge_by_site_in_hse06_ev": [null, null, null, null, null, null], "notes_on_hse06": ["At all 6 sites there is no value, as a carrier is spread over the cell at charge −2."]}, {"charges": "+1/−1", "above_valence_edge_in_hse06_ev": null, "below_conduction_edge_in_hse06_ev": null, "above_valence_edge_by_site_in_hse06_ev": [1.12, null, 1.0, 1.17, null, 1.6], "above_valence_edge_where_all_carriers_are_on_or_beside_the_defect_in_hse06_ev": null, "above_valence_edge_in_r2scan_ev": null, "notes_on_hse06": ["At 2 of the 6 sites there is no value, as at charge +1 two holes may do better in the bond that they make in the cell with nothing added, which the search didn't settle.", "At 1 of the 6 sites a carrier lies mainly on the film's atoms beyond the defect's first neighbours at charge +1, in a trap that the film has anyway or that the defect made."]}], "vertical_levels": [{"from_charge": "+1", "to_charge": "0", "above_valence_edge_in_hse06_ev": null, "below_conduction_edge_in_hse06_ev": null, "above_valence_edge_by_site_in_hse06_ev": [1.89, null, 1.83, 2.33, null, null], "notes_on_hse06": ["At 3 of the 6 sites there is no value, as a carrier lay away from the defect, the orbital nearest the gap wasn't the defect's, the changed state wasn't found on it, a calculation failed, or a relaxed state is in doubt. Any mean leaves such sites out."]}, {"from_charge": "0", "to_charge": "−1", "above_valence_edge_in_hse06_ev": {"mean": 2.71, "standard_deviation": 0.27, "sites": 6}, "below_conduction_edge_in_hse06_ev": {"mean": -0.02, "standard_deviation": 0.2, "sites": 6}, "above_valence_edge_by_site_in_hse06_ev": [3.01, 2.74, 2.86, 2.87, 2.24, 2.58], "notes_on_hse06": ["At 4 of the 6 sites it lies within the conduction band."]}, {"from_charge": "−1", "to_charge": "0", "above_valence_edge_in_hse06_ev": {"mean": 0.32, "standard_deviation": 0.23, "sites": 5}, "below_conduction_edge_in_hse06_ev": {"mean": 2.41, "standard_deviation": 0.23, "sites": 5}, "above_valence_edge_by_site_in_hse06_ev": [0.4, 0.36, 0.18, 0.63, null, 0.02], "notes_on_hse06": ["At 1 of the 6 sites there is no value, as a carrier lay away from the defect, the orbital nearest the gap wasn't the defect's, the changed state wasn't found on it, or a calculation failed. Any mean leaves such sites out."]}], "u_by_charge_in_hse06_ev": {"0": {"mean": 0.89, "standard_deviation": 0.11, "sites": 2}}, "states_in_hse06": [{"charge": "+1", "sites_by_where_its_carriers_lie": null, "sites_where_it_is_the_lowest_of_the_charges_tried_somewhere_in_the_gap": 4, "sites_where_the_lowest_charge_is_unknown_as_one_has_no_energy": 2, "sites_by_unpaired_electrons": null, "sites_by_element_with_most_spin": null, "sites_with_a_new_bond_between_anions": null, "spin_on_the_added_Ni_where_the_state_has_unpaired_electrons": null, "bonds_of_the_added_Ni": null, "formation_energy_in_r2scan_ev": null}, {"charge": "0", "sites_by_where_its_carriers_lie": {"on or beside the defect": 6}, "sites_where_it_is_the_lowest_of_the_charges_tried_somewhere_in_the_gap": 3, "sites_where_the_lowest_charge_is_unknown_as_one_has_no_energy": 2, "sites_by_unpaired_electrons": {"1": 4, "3": 2}, "sites_by_element_with_most_spin": {"Ni": 6}, "spin_on_the_added_Ni_where_the_state_has_unpaired_electrons": {"mean": 1.36, "standard_deviation": 0.57, "sites": 6}, "bonds_of_the_added_Ni": {"O": {"mean_number": 4.7, "mean_length_angstrom": 1.93}}, "formation_energy_in_r2scan_ev": {"mean": 2.49, "standard_deviation": 0.24, "sites": 6}}, {"charge": "−1", "sites_by_where_its_carriers_lie": {"on or beside the defect": 6}, "sites_where_it_is_the_lowest_of_the_charges_tried_somewhere_in_the_gap": 4, "sites_where_the_lowest_charge_is_unknown_as_one_has_no_energy": 2, "sites_by_unpaired_electrons": {"2": 6}, "sites_by_element_with_most_spin": {"Ni": 6}, "spin_on_the_added_Ni_where_the_state_has_unpaired_electrons": {"mean": 1.75, "standard_deviation": 0.01, "sites": 6}, "bonds_of_the_added_Ni": {"O": {"mean_number": 5.0, "mean_length_angstrom": 2.08}}, "formation_energy_in_r2scan_ev": {"mean": 3.45, "standard_deviation": 0.24, "sites": 6}}, {"charge": "−2", "sites_by_where_its_carriers_lie": {"some spread over the cell": 6}, "sites_where_it_is_the_lowest_of_the_charges_tried_somewhere_in_the_gap": 0, "sites_where_the_lowest_charge_is_unknown_as_one_has_no_energy": 2}], "film": {"cells": 6, "atoms_in_a_cell": {"Ga": 15, "In": 15, "O": 60, "Zn": 15}, "atoms_of_all_its_cells_by_number_of_bonds_in_r2scan": {"Ga": {"4": 48, "5": 37, "6": 5}, "In": {"5": 43, "6": 47}, "O": {"2": 1, "3": 147, "4": 210, "5": 2}, "Zn": {"3": 1, "4": 60, "5": 28, "6": 1}}, "density_in_r2scan_rvv10_g_per_cm3": 6.09, "static_dielectric_constant_in_r2scan": 12.78, "electronic_dielectric_constant_in_r2scan": 4.14, "gap_in_hse06_ev": 2.69, "gap_in_r2scan_ev": 1.5, "cells_found_to_trap_one_hole_stably_with_nothing_added_in_hse06": "6 of 6", "level_of_that_hole_above_valence_edge_in_hse06_ev": {"mean": 0.62, "standard_deviation": 0.11, "sites": 6}, "cells_found_to_trap_one_electron_stably_with_nothing_added_in_hse06": "0 of 6"}, "run_times": ["a batch of r²SCAN relaxations in our DFT code, 113 runs (105 atoms): 16 to 1,461 s each on 16 vCPUs (AMD EPYC, Intel Xeon).", "a batch of r²SCAN single points in our DFT code, 6 runs (105 atoms): 10 to 14 s each on 16 vCPUs (AMD EPYC).", "a batch of HSE06 relaxations in our DFT code, 40 runs (105 atoms): 92 to 2,188 s each on 16 vCPUs (AMD EPYC).", "a batch of HSE06 single points in our DFT code, 12 runs (105 atoms): 35 to 1,241 s each on 16 vCPUs (AMD EPYC).", "a further HSE06 relaxation in our DFT code (105 atoms): 765 s on 16 vCPUs (Intel Xeon).", "a further HSE06 relaxation in our DFT code, 2 runs (105 atoms): 653 to 665 s each on 8 vCPUs (Intel Xeon).", "a further r²SCAN relaxation in our DFT code (105 atoms): 101 s on 16 vCPUs (Intel Xeon)."]}